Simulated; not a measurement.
{"material": "amorphous Al₃₉Hf₂₅Sr₂₁Y₁₅ oxide", "family": "amorphous high-κ oxides", "design": {"base": "Al", "second": "Hf", "second_percent": 25, "third": "Y", "third_percent": 15, "fourth": "Sr", "fourth_percent": 21, "nitrogen": 0}, "nominal_atomic_percent": {"Al": 15.48, "Hf": 9.92, "O": 60.32, "Sr": 8.33, "Y": 5.95}, "method": "One cell of this glass, which learned potentials quenched from the melt and DFT then relaxed. One cell's values scatter about the glass's. Springs kept the hot anions from pairing. So fast a quench leaves more disorder than a real glass has, and the composition may really crystallise or unmix. VASP then calculated the cells in r²SCAN+rVV10 at one k-point, without spin. A cell counts as relaxed if no force is over 0.15 eV/Å. A learned potential proposes how the ions follow a strain or a field, and directions in which it slides are pinned. That can leave one cell's modulus a fifth too high. The moduli are Voigt's averages, an upper bound. Neighbours are counted within 1.32 times the cation's usual distance to its three nearest anions, and their means are over the cations. The mean bond length averages each kind of bond's median. The formation energy is from the elements' crystals and molecules, whose runs had their own cutoff and k-meshes, with no correction. The electrons' responses are plain r²SCAN's. The spectrum is of independent electrons on a finer mesh, with the empty bands raised by HSE06's shift. Tauc's line is fitted where α is 30,000 to 200,000 per cm, and no gap is given where it ends well below the cells' lowest transitions. The index is at 633 nm, from ε∞ in a finite field, with that spectrum's dispersion.", "check_against_measurements": {"summary": "Against measurements on dense films and bulk glasses of oxides and oxynitrides, this method's mean error, and its root-mean-square error in a change, were: density 1% low and 5% (45 cases); Young's modulus 18% low and 21% (29 cases); index 1% high and 3% (34 cases); dielectric constant κ 3% low and 37% (76 cases); Tauc gap 13% low and 23% (31 cases, and 1 with no value). Over amorphous materials of all sorts, they were 1% high and 2% for 50 bond lengths, and 1% high and 13% for 53 coordination numbers. No formation energy or thermal conductivity was compared.", "properties": {"density": {"bar": "met", "least_change_taken_as_resolved": "12%"}, "Young's modulus": {"bar": "missed, with an error in a change of 21% (23% among films), against a bar of 11% and 64% for predicting no change", "least_change_taken_as_resolved": "26%"}, "refractive index": {"bar": "missed, with an error in a change of 4.1% among films, against a bar of 3.5% and 19% for predicting no change", "least_change_taken_as_resolved": "7%"}, "dielectric constant κ": {"bar": "missed, with an error in a change of 37% (45% among films), against a bar of 15% and 90% for predicting no change", "least_change_taken_as_resolved": "57%"}, "Tauc gap": {"bar": "missed, with an error in a change of 23%, against a bar of 9% and 39% for predicting no change", "least_change_taken_as_resolved": "26%"}, "mean bond length": {"bar": "missed, with an error in a change of 2.7% among films, against a bar of 2% and 22% for predicting no change", "least_change_taken_as_resolved": "4%"}, "mean coordination number": {"bar": "missed, with an error in a change of 13% (15% among films), against a bar of 10% and 69% for predicting no change", "least_change_taken_as_resolved": "17%"}}}, "atoms_in_the_cell": {"Al": 16, "Hf": 10, "O": 62, "Sr": 9, "Y": 6}, "density_g_per_cm3": 5.42, "youngs_modulus_gpa": 112.092, "mean_coordination": 5.585, "mean_bond_length_angstrom": 2.167, "formation_energy_ev_per_atom": -3.491, "static_dielectric_constant": 12.842, "refractive_index": 1.837, "tauc_gap_ev": 5.741, "bulk_modulus_gpa": 89.212, "shear_modulus_gpa": 43.427, "electronic_dielectric_constant": 3.295, "hse06_gap_between_levels_at_gamma_ev": 5.013, "failures": [], "structure_from_the_learned_potential": {"cubic_cell_side_angstrom": 11.178, "positions_angstrom": {"Al": [[0.674, 2.334, 5.549], [0.671, 5.743, 1.758], [5.613, 5.086, 4.295], [1.511, 10.429, 5.855], [11.064, 4.568, 7.432], [2.825, 10.441, 2.784], [8.933, 1.178, 10.263], [9.005, 2.632, 5.96], [2.581, 2.907, 7.693], [3.911, 9.25, 5.1], [6.96, 5.506, 1.717], [3.046, 5.604, 8.995], [7.097, 0.094, 1.8], [6.837, 9.097, 7.912], [6.85, 2.389, 4.068], [1.681, 2.168, 2.63]], "Hf": [[6.285, 10.947, 10.14], [4.658, 7.179, 6.831], [7.087, 4.937, 7.478], [10.887, 7.02, 9.929], [9.087, 4.779, 10.636], [0.08, 8.67, 3.696], [1.659, 7.823, 7.41], [3.474, 10.73, 8.28], [3.785, 4.436, 1.918], [3.683, 0.745, 0.284]], "O": [[2.202, 3.238, 5.972], [9.643, 7.562, 4.316], [0.831, 3.209, 8.149], [8.501, 4.771, 1.424], [8.579, 5.722, 6.288], [3.688, 2.793, 0.608], [2.371, 5.559, 1.151], [4.158, 9.561, 3.418], [7.032, 5.761, 3.475], [7.75, 0.828, 9.03], [1.667, 9.912, 7.748], [6.781, 7.155, 1.12], [10.159, 5.101, 8.85], [6.255, 1.367, 5.38], [10.548, 3.537, 6.017], [10.98, 5.405, 0.211], [4.284, 5.831, 3.427], [3.042, 0.991, 2.601], [10.349, 9.805, 2.461], [0.993, 7.258, 2.685], [3.699, 1.51, 7.563], [2.324, 0.83, 9.925], [8.281, 9.264, 6.962], [3.674, 8.458, 8.082], [10.875, 8.16, 8.292], [6.427, 7.278, 7.906], [7.254, 4.927, 9.606], [2.629, 10.186, 1.073], [0.764, 1.97, 1.152], [0.429, 6.115, 6.649], [9.195, 0.946, 5.962], [2.905, 7.858, 5.605], [0.849, 0.786, 6.298], [0.303, 8.978, 5.832], [7.505, 1.431, 2.788], [3.09, 5.959, 7.272], [5.717, 10.548, 7.958], [5.284, 1.544, 9.905], [5.7, 5.54, 5.974], [11.004, 4.852, 3.029], [3.017, 3.861, 9.168], [5.47, 3.426, 3.79], [7.944, 3.171, 7.233], [1.708, 6.728, 9.311], [5.641, 4.638, 0.993], [5.479, 8.612, 5.623], [9.393, 2.79, 10.799], [8.325, 3.305, 4.45], [7.356, 9.797, 2.643], [5.571, 0.082, 0.93], [4.273, 10.274, 10.124], [2.603, 3.542, 3.202], [8.898, 6.904, 10.422], [7.068, 9.1, 9.73], [0.249, 8.351, 0.021], [0.463, 2.017, 3.856], [1.593, 10.128, 4.002], [3.337, 10.632, 5.966], [8.136, 0.111, 0.313], [5.527, 3.739, 7.956], [10.548, 0.664, 9.853], [4.444, 6.098, 9.935]], "Sr": [[0.354, 10.655, 0.541], [5.928, 8.036, 3.179], [3.856, 1.768, 4.899], [9.757, 2.618, 2.301], [7.779, 10.594, 4.918], [2.778, 7.935, 0.081], [10.281, 10.806, 7.677], [2.029, 5.477, 4.744], [8.786, 8.706, 0.977]], "Y": [[6.195, 1.691, 7.592], [5.08, 3.712, 10.146], [0.758, 2.418, 10.196], [6.498, 6.984, 10.157], [9.18, 5.389, 4.124], [9.667, 7.583, 6.542]]}}, "structure_relaxed_by_dft": {"cubic_cell_side_angstrom": 11.155, "positions_angstrom": {"Al": [[0.666, 2.328, 5.541], [0.68, 5.737, 1.745], [5.592, 5.076, 4.287], [1.506, 10.404, 5.858], [11.029, 4.565, 7.408], [2.818, 10.419, 2.774], [8.924, 1.177, 10.239], [8.978, 2.635, 5.946], [2.579, 2.909, 7.666], [3.903, 9.228, 5.095], [6.951, 5.492, 1.726], [3.028, 5.586, 8.992], [7.092, 0.091, 1.79], [6.808, 9.074, 7.879], [6.83, 2.384, 4.043], [1.683, 2.161, 2.622]], "Hf": [[6.284, 10.923, 10.119], [4.641, 7.152, 6.826], [7.065, 4.928, 7.47], [10.854, 7.009, 9.906], [9.071, 4.765, 10.621], [0.079, 8.674, 3.692], [1.649, 7.797, 7.401], [3.466, 10.708, 8.264], [3.792, 4.415, 1.916], [3.684, 0.737, 0.285]], "O": [[2.195, 3.24, 5.949], [9.616, 7.554, 4.285], [0.823, 3.21, 8.118], [8.514, 4.798, 1.443], [8.554, 5.699, 6.266], [3.673, 2.789, 0.598], [2.377, 5.552, 1.151], [4.152, 9.548, 3.414], [7.013, 5.751, 3.48], [7.747, 0.819, 9.002], [1.658, 9.881, 7.735], [6.748, 7.137, 1.124], [10.127, 5.1, 8.828], [6.242, 1.361, 5.355], [10.521, 3.536, 5.995], [10.97, 5.388, 0.2], [4.272, 5.833, 3.417], [3.047, 0.988, 2.577], [10.322, 9.83, 2.473], [0.979, 7.262, 2.665], [3.699, 1.518, 7.535], [2.336, 0.819, 9.889], [8.258, 9.247, 6.939], [3.669, 8.439, 8.086], [10.836, 8.151, 8.271], [6.423, 7.25, 7.882], [7.24, 4.909, 9.591], [2.611, 10.158, 1.068], [0.773, 1.971, 1.143], [0.421, 6.105, 6.627], [9.188, 0.951, 5.94], [2.896, 7.841, 5.604], [0.861, 0.791, 6.303], [0.288, 8.969, 5.816], [7.5, 1.434, 2.766], [3.067, 5.943, 7.269], [5.7, 10.527, 7.933], [5.275, 1.533, 9.873], [5.67, 5.518, 5.964], [11.01, 4.839, 3.025], [2.991, 3.843, 9.164], [5.446, 3.419, 3.76], [7.92, 3.16, 7.222], [1.696, 6.714, 9.301], [5.651, 4.603, 0.999], [5.467, 8.592, 5.632], [9.352, 2.783, 10.803], [8.298, 3.302, 4.435], [7.335, 9.771, 2.636], [5.565, 0.088, 0.933], [4.274, 10.244, 10.114], [2.611, 3.525, 3.202], [8.866, 6.891, 10.408], [7.051, 9.077, 9.69], [0.233, 8.333, 0.038], [0.469, 1.994, 3.849], [1.6, 10.116, 4.005], [3.332, 10.6, 5.974], [8.127, 0.099, 0.305], [5.496, 3.743, 7.934], [10.545, 0.691, 9.825], [4.435, 6.081, 9.916]], "Sr": [[0.343, 10.641, 0.528], [5.907, 8.016, 3.179], [3.84, 1.75, 4.895], [9.747, 2.596, 2.298], [7.777, 10.567, 4.903], [2.798, 7.925, 0.089], [10.252, 10.787, 7.671], [2.012, 5.463, 4.716], [8.777, 8.661, 1.015]], "Y": [[6.178, 1.681, 7.573], [5.077, 3.701, 10.128], [0.805, 2.428, 10.17], [6.492, 6.974, 10.143], [9.167, 5.378, 4.098], [9.629, 7.567, 6.521]]}}, "run_times": ["melt and quench on the learned potential PET-MAD-S 1.6 (with VASP's single points, to correct its pressure), 6 runs (96 to 103 atoms): 3,875 to 7,868 s each on 4 vCPUs (AMD EPYC, Intel Xeon).", "r²SCAN+rVV10 relaxation in VASP, 6 runs (96 to 103 atoms): 320 to 438 s each on 16 vCPUs (AMD EPYC).", "r²SCAN response to a field in VASP, 4 runs (96 to 103 atoms): 824 to 2,202 s each on 16 vCPUs (AMD EPYC, Intel Xeon).", "r²SCAN+rVV10 force constants in VASP, 4 runs (96 to 103 atoms): 535 to 939 s each on 16 vCPUs (AMD EPYC).", "r²SCAN+rVV10 elastic constants in VASP, 5 runs (96 to 103 atoms): 972 to 1,246 s each on 16 vCPUs (AMD EPYC, Intel Xeon).", "HSE06 levels in VASP, 4 runs (96 to 103 atoms): 161 to 272 s each on 16 vCPUs (AMD EPYC).", "r²SCAN optical spectrum in VASP, 4 runs (96 to 103 atoms): 512 to 910 s each on 16 vCPUs (AMD EPYC).", "r²SCAN+rVV10 elastic constants in VASP, with no result: 1,290 s on 16 vCPUs (AMD EPYC)."]}